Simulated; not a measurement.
{"formula": "SnGe2F6", "space_group": "C2/c", "property": "Mössbauer parameters", "of": {"nucleus": "119Sn"}, "method": {"name": "r²SCAN+rVV10", "program": "dft", "known_error": "In our tests its isomer shifts missed 27 measured ones by 0.12 mm/s on average, and its splittings were typically a quarter off, and too large for tin(II)."}, "notes": ["The parameters are for atoms at rest. Velocities are for the γ ray of 23.87 keV. The splitting has the sign of eQVzz, for the excited level's tabulated quadrupole moment Q of −132 mb (Stone, IAEA, INDC(NDS)-0833, 2021).", "The isomer shift is against CaSnO₃ or SnO₂, from the density at the nucleus by a straight line that is fitted to the measured shifts of 27 sites. How well it ranks similar crystals hasn't been tested.", "Spin–orbit coupling is left out, which can move the gradients at and beside Sn. In our tests it moved some heavy elements' by next to nothing, and Bi's in Bi₂Se₃ by over half.", "The remaining notes are on the crystal's structure and ground state.", "The gap of a halide in r²SCAN+rVV10 is typically 25 to 35% too narrow, by our tests."], "caution": "The crystal's structure or ground state is in some doubt; see the notes after the results.", "values": {"sites": {"Sn": {"isomer_shift_mm_per_s": 4.08, "quadrupole_splitting_mm_per_s": 1.23, "Vzz_1e21_V_per_m2": -13.5, "asymmetry": 0.78, "Vzz_axis": "along b"}}}, "structure": {"cell": {"a": 10.652, "b": 9.67, "c": 7.577, "beta": 132.75}, "sites": [["Sn", "4e", 0, 0.1089, 0.25], ["Ge", "8f", 0.1555, 0.3749, 0.0901], ["F", "8f", 0.1058, 0.0701, 0.7139], ["F", "8f", 0.2062, 0.4032, 0.3788], ["F", "8f", 0.2293, 0.1965, 0.183]], "relaxed_in": "r²SCAN+rVV10", "starting_structure": "a calculated one from the Alexandria database"}, "ground_state": {"method": "r²SCAN+rVV10", "program": "dft", "energy_above_hull_meV_per_atom": 81, "magnetic_order": "none"}, "notes_on_the_results": {"notes": ["By Löwdin's projections, Sn's valence shell holds 1.84 s and 1.00 p electrons, of which the p orbital along the axis of Vzz holds 0.41 electrons, and the two across it 0.30 each on average. These counts move charge from anions to cations, so they compare only between sites with like neighbours, and to about 0.03 electron. In our tests an imbalance of under 0.2 electron followed the gradient poorly. In a few test crystals an s electron was worth about +3.6 mm/s of shift, and a p electron −0.4.", "The remaining notes are on the crystal's structure and ground state.", "Started from a learned potential's guess instead, DFT relaxes the crystal into another form, with space group C2/c and 17.38 Å³ per atom, which is 10 meV per atom lower, and which the energy above the hull doesn't count."]}, "run_times": {"this_property": ["r²SCAN+rVV10 single point with electric field gradients (18 atoms, 144 k-points): 15 s on 16 vCPUs (AMD EPYC).", "r²SCAN+rVV10 single point (18 atoms, 144 k-points): 14 s on 16 vCPUs (AMD EPYC).", "Together these used 7.7 vCPU-minutes."]}}